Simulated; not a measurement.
{"series": "The ions of PdCl2L (L neutral), in the gas", "what_changes": "the ligand L", "about": "These values are gathered from the members' own records, and the series may have further members that aren't given here. A pair of members is compared in the methods that have both. The methods disagree on it if two put it in opposite orders, each by more than any stated margin, and it's otherwise too close to tell if one is within that margin. Signs are counted likewise. A percentage is null where the mean size is within the margin. Agreement between methods doesn't show that they're right.", "quantities": [{"quantity": "the vertical ionisation energy, in eV", "methods_and_checks": ["Single points in PySCF, in a triple-zeta basis with diffuse functions (quadruple zeta for CCSD(T)), on ωB97X-D3(BJ) structures, with a shared spin–orbit shift and, unless the value is vertical, zero-point energy. A member may never have been made. The check that follows covers only the members that are marked as within it. On 24 measured vertical ionisation energies of transition metals' compounds (d⁰ and d¹⁰ halides and oxides, metallocenes and two carbonyls), ωB97M-V is off by a mean of 0.22 eV (2.3%), which passes the limit of 5% that was set beforehand, as do its trends."], "members": [{"member": "PdCl2(cod) (L = cod, 1,5-cyclooctadiene)", "ωB97M-V": 9.1, "PBE0-D3(BJ)": 8.79, "r²SCAN-D4": 8.59, "B2GP-PLYP-D3(BJ)": 9.08}, {"member": "PdCl2(PMe3) (L = PMe3, trimethylphosphine)", "ωB97M-V": 8.87, "PBE0-D3(BJ)": 8.56, "r²SCAN-D4": 8.3, "B2GP-PLYP-D3(BJ)": 8.79}, {"member": "PdCl2(tmeda) (L = tmeda, tetramethylethylenediamine)", "note": "ωB97M-V lies 0.38 eV outside the other functionals' range for this value, so the main value is unsure. In smaller compounds of transition metals where it did so, CCSD(T) usually lay towards the others.", "ωB97M-V": 8.45, "PBE0-D3(BJ)": 8.07, "r²SCAN-D4": 7.78, "B2GP-PLYP-D3(BJ)": 8.07}], "agreement": {"margin": 0.05, "all methods": {"on_each_member's_sign": {"agree": 3, "disagree": 0}, "on_each_pair's_order": {"agree": 3, "disagree": 0}}, "PBE0-D3(BJ) against ωB97M-V": {"on_each_member's_sign": {"agree": 3, "disagree": 0}, "on_each_pair's_order": {"agree": 3, "disagree": 0}, "mean_difference": -0.333, "mean_absolute_difference_as_percent_of_the_mean_size": 3.8, "mean_absolute_difference_in_changes_between_members_as_percent_of_their_mean_size": 10.8}, "r²SCAN-D4 against ωB97M-V": {"on_each_member's_sign": {"agree": 3, "disagree": 0}, "on_each_pair's_order": {"agree": 3, "disagree": 0}, "mean_difference": -0.583, "mean_absolute_difference_as_percent_of_the_mean_size": 6.6, "mean_absolute_difference_in_changes_between_members_as_percent_of_their_mean_size": 24.6}, "B2GP-PLYP-D3(BJ) against ωB97M-V": {"on_each_member's_sign": {"agree": 3, "disagree": 0}, "on_each_pair's_order": {"agree": 3, "disagree": 0}, "mean_difference": -0.16, "mean_absolute_difference_as_percent_of_the_mean_size": 1.8, "mean_absolute_difference_in_changes_between_members_as_percent_of_their_mean_size": 55.4}}}, {"quantity": "the adiabatic ionisation energy, in eV", "methods_and_checks": ["Single points in PySCF, in a triple-zeta basis with diffuse functions (quadruple zeta for CCSD(T)), on ωB97X-D3(BJ) structures, with a shared spin–orbit shift and, unless the value is vertical, zero-point energy. A member may never have been made. Each ion has the lowest form that any start reached. Other isomers weren't searched for, and may lie lower. The check that follows covers only the members that are marked as within it. On 23 measured adiabatic ionisation energies of transition metals' compounds (small oxides, carbonyls, Cp compounds and three monofluorides), ωB97M-V is off by a mean of 0.22 eV (2.9%), which passes the limit of 5% that was set beforehand, as do its trends."], "members": [{"member": "PdCl2(cod) (L = cod, 1,5-cyclooctadiene)", "ωB97M-V": 8.59, "PBE0-D3(BJ)": 8.38, "r²SCAN-D4": 8.36, "B2GP-PLYP-D3(BJ)": 8.56}, {"member": "PdCl2(PMe3) (L = PMe3, trimethylphosphine)", "ωB97M-V": 8.67, "PBE0-D3(BJ)": 8.38, "r²SCAN-D4": 8.18, "B2GP-PLYP-D3(BJ)": 8.58}, {"member": "PdCl2(tmeda) (L = tmeda, tetramethylethylenediamine)", "ωB97M-V": 8.16, "PBE0-D3(BJ)": 7.94, "r²SCAN-D4": 7.89, "B2GP-PLYP-D3(BJ)": 8.09}], "agreement": {"margin": 0.05, "all methods": {"on_each_member's_sign": {"agree": 3, "disagree": 0}, "on_each_pair's_order": {"agree": 2, "disagree": 1}}, "PBE0-D3(BJ) against ωB97M-V": {"on_each_member's_sign": {"agree": 3, "disagree": 0}, "on_each_pair's_order": {"agree": 2, "disagree": 0, "too_close_to_tell": 1}, "mean_difference": -0.24, "mean_absolute_difference_as_percent_of_the_mean_size": 2.8, "mean_absolute_difference_in_changes_between_members_as_percent_of_their_mean_size": 15.7}, "r²SCAN-D4 against ωB97M-V": {"on_each_member's_sign": {"agree": 3, "disagree": 0}, "on_each_pair's_order": {"agree": 2, "disagree": 1}, "mean_difference": -0.33, "mean_absolute_difference_as_percent_of_the_mean_size": 3.9, "mean_absolute_difference_in_changes_between_members_as_percent_of_their_mean_size": 51.0}, "B2GP-PLYP-D3(BJ) against ωB97M-V": {"on_each_member's_sign": {"agree": 3, "disagree": 0}, "on_each_pair's_order": {"agree": 2, "disagree": 0, "too_close_to_tell": 1}, "mean_difference": -0.0633, "mean_absolute_difference_as_percent_of_the_mean_size": 0.7, "mean_absolute_difference_in_changes_between_members_as_percent_of_their_mean_size": 11.8}}}, {"quantity": "the adiabatic electron affinity, in eV", "methods_and_checks": ["Single points in PySCF, in a triple-zeta basis with diffuse functions (quadruple zeta for CCSD(T)), on ωB97X-D3(BJ) structures, with a shared spin–orbit shift and, unless the value is vertical, zero-point energy. A member may never have been made. Each ion has the lowest form that any start reached. Other isomers weren't searched for, and may lie lower. The check that follows covers only the members that are marked as within it. On 36 measured adiabatic electron affinities of transition metals' compounds (mostly oxides and carbonyls, with only two halides), ωB97M-V is off by a mean of 0.20 eV (9.8%), which passes the limit of 12% that was set beforehand, as do its trends."], "members": [{"member": "PdCl2(cod) (L = cod, 1,5-cyclooctadiene)", "note": "PdCl2(cod)⁻ has 2 stretched or broken Pd–C bonds (4.99, 5.17 Å). So this value isn't comparable with an intact ion's.", "ωB97M-V": 2.13, "PBE0-D3(BJ)": 1.86, "r²SCAN-D4": 1.65, "B2GP-PLYP-D3(BJ)": 1.72}, {"member": "PdCl2(PMe3) (L = PMe3, trimethylphosphine)", "ωB97M-V": 2.05, "PBE0-D3(BJ)": 1.91, "r²SCAN-D4": 1.85, "B2GP-PLYP-D3(BJ)": 1.8}, {"member": "PdCl2(tmeda) (L = tmeda, tetramethylethylenediamine)", "ωB97M-V": 1.44, "PBE0-D3(BJ)": 1.26, "r²SCAN-D4": 1.14, "B2GP-PLYP-D3(BJ)": 1.18}], "agreement": {"margin": 0.05, "all methods": {"on_each_member's_sign": {"agree": 3, "disagree": 0}, "on_each_pair's_order": {"agree": 2, "disagree": 1}}, "PBE0-D3(BJ) against ωB97M-V": {"on_each_member's_sign": {"agree": 3, "disagree": 0}, "on_each_pair's_order": {"agree": 2, "disagree": 0, "too_close_to_tell": 1}, "mean_difference": -0.197, "mean_absolute_difference_as_percent_of_the_mean_size": 10.5, "mean_absolute_difference_in_changes_between_members_as_percent_of_their_mean_size": 18.8}, "r²SCAN-D4 against ωB97M-V": {"on_each_member's_sign": {"agree": 3, "disagree": 0}, "on_each_pair's_order": {"agree": 2, "disagree": 1}, "mean_difference": -0.327, "mean_absolute_difference_as_percent_of_the_mean_size": 17.4, "mean_absolute_difference_in_changes_between_members_as_percent_of_their_mean_size": 40.6}, "B2GP-PLYP-D3(BJ) against ωB97M-V": {"on_each_member's_sign": {"agree": 3, "disagree": 0}, "on_each_pair's_order": {"agree": 2, "disagree": 1}, "mean_difference": -0.307, "mean_absolute_difference_as_percent_of_the_mean_size": 16.4, "mean_absolute_difference_in_changes_between_members_as_percent_of_their_mean_size": 23.2}}}, {"quantity": "the peak of the total cross section for ionisation by electrons, in Å²", "methods_and_checks": ["The binary-encounter-Bethe (BEB) model, on PySCF's Hartree–Fock orbitals with its threshold moved to DFT's ionisation energy, or on G₀W₀'s levels from ωB97X-D3(BJ). Both have core potentials beyond Ne. On 1 measured peak cross section of a transition metal's compound, BEB on Hartree–Fock's levels is off by 0.30 Å² (2.0%), but that is too few to judge."], "members": [{"member": "PdCl2(cod) (L = cod, 1,5-cyclooctadiene)", "BEB on Hartree–Fock's levels": 29.1, "BEB on G₀W₀'s levels": 34.1}, {"member": "PdCl2(PMe3) (L = PMe3, trimethylphosphine)", "BEB on Hartree–Fock's levels": 22.6, "BEB on G₀W₀'s levels": 26.6}, {"member": "PdCl2(tmeda) (L = tmeda, tetramethylethylenediamine)", "BEB on Hartree–Fock's levels": 30.9, "BEB on G₀W₀'s levels": 36.8}], "agreement": {"BEB on G₀W₀'s levels against BEB on Hartree–Fock's levels": {"on_each_member's_sign": {"agree": 3, "disagree": 0}, "on_each_pair's_order": {"agree": 3, "disagree": 0}, "mean_difference": 4.97, "mean_absolute_difference_as_percent_of_the_mean_size": 18.0, "mean_absolute_difference_in_changes_between_members_as_percent_of_their_mean_size": 22.9}}}, {"quantity": "the mean static electronic polarisability, in Å³", "methods_and_checks": ["ωB97M-V without its VV10 term, in PySCF, with all electrons in x2c-TZVPPall and diffuse functions. The polarisability is the electronic part alone, from the dipole in small static fields. The check that follows covers only the members that are marked as within it. On 16 measured polarisabilities (of hydrides, halides, three metallocenes and OsO4), ωB97M-V is off by a mean of 0.31 Å³ (3.6%), which passes the limit of 6% that was set beforehand, as do its trends."], "members": [{"member": "PdCl2(cod) (L = cod, 1,5-cyclooctadiene)", "ωB97M-V": 23.1}, {"member": "PdCl2(PMe3) (L = PMe3, trimethylphosphine)", "ωB97M-V": 18.8}, {"member": "PdCl2(tmeda) (L = tmeda, tetramethylethylenediamine)", "ωB97M-V": 23.1}]}]}